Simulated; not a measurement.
{"formula": "Y5Te4S", "space_group": "I4/mmm", "property": "optical response and colour of a metal", "method": {"name": "r²SCAN+rVV10", "program": "dft", "known_error": "In our tests on 21 metals, its reflectance near 633 nm missed the measured one by 4 percentage points in the median, but by 19 to 28 in copper, TiN and AuAl₂, and in an earlier test by 38 in VN."}, "notes": ["The spectrum is that of independent particles, without local fields or spin–orbit coupling. The free electrons' damping isn't calculated, but taken as 0.1 eV. The transitions between bands are smeared by 0.1 eV, and their lifetimes, which would smooth peaks and dips, are left out.", "A reflectance is a flat surface's at normal incidence, and the colour is that of its mirror reflection in daylight. They and ε are means over polarisations. The film is free-standing and has that mean ε, and the sunlight is AM1.5G. The sphere is far smaller than the wavelength, and a value for a range is a mean over photon energy. The dip is the lowest clear local minimum from 390 to 750 nm, and its place is only rough.", "The lowest plasmon is taken as the first energy at which ε₁ rises through zero with an ε₂ under 2, or under 5 if that zero is sharp. The strongest peak of energy loss can lie far higher. Over 8 eV ε₁ often grazes zero, so the plasmon can be many eV wide, and another zero could have counted. Its energy hasn't been tested against measurement."], "structure": {"cell": {"a": 4.188, "c": 31.279}, "sites": [["Y", "2a", 0, 0, 0], ["Y", "4e", 0, 0, 0.2123], ["Y", "4e", 0, 0, 0.4164], ["Te", "4e", 0, 0, 0.1015], ["Te", "4e", 0, 0, 0.3111], ["S", "2b", 0, 0, 0.5]], "relaxed_in": "r²SCAN+rVV10", "starting_structure": "a calculated one from the Alexandria database"}, "values": {"unscreened_plasma_energy_of_free_electrons_eV": 3.66, "least_unscreened_plasma_energy_over_polarisations_eV": 0.89, "polarisation_of_plasmon_and_onset": "across c", "lowest_plasmon_eV": 16.24, "interband_onset_eV": null, "reflectance_percent": {"450 nm": 21, "550 nm": 25, "633 nm": 42, "650 nm": 45}, "permittivity_at_633_nm": {"ε1": 0.0, "ε2": 6.8}, "dip_in_reflectance": {"wavelength_nm": 420, "reflectance_percent": 19}, "interband_ε2": {"0.5 eV": 21, "0.75 eV": 15, "1 eV": 15, "1.25 eV": 12, "1.5 eV": 11, "2 eV": 6.5, "3 eV": 3.1, "5 eV": 8.9}, "plasmonic_quality_−ε1/ε2_at_633_nm": 0.0, "colour_CIELAB": {"L*": 59, "a*": 15, "b*": 12, "C*": 19}, "sunlight_absorbed_by_an_opaque_piece_percent": 52, "daylight_through_a_10_nm_film_percent": 59, "width_of_hyperbolic_range_eV": 0.57, "absorption_of_a_small_sphere_in_water_um2_per_um3": {"400 to 700 nm": 23, "700 to 1350 nm": 12}, "mean_interband_ε2_from_800_to_2500_nm": 14}, "ground_state": {"method": "r²SCAN+rVV10", "program": "dft", "energy_above_hull_meV_per_atom": 66, "magnetic_order": "none"}, "notes_on_the_results": {"notes": ["The free electrons' plasma energy is 3.66 eV (4.4 across c and 0.9 along c). The plasmon is given for light polarised across c, where the crystal conducts best. That polarisation's ε₁ first rises through zero at 2.17 eV, but with an ε₂ of 2.7 that is too damped to count as a plasmon. With such a loss a zero counts only if its width is under a fifth of its energy, and this one's width is 0.86 eV. The lowest zero that is sharp, or has little loss, is the plasmon at 16.24 eV.", "Up to 8 eV, the mean ε₂ of the transitions between bands has a local peak of 10 at 5.6 eV. For light polarised across c, the ε₂ of the transitions between bands is already over 1 at 0.3 eV, the lowest energy that is looked at, so no onset is given. A clear window, in which it stays under 1 just above the plasmon, is looked for only where the plasmon lies under 5 eV.", "At 633 nm, by axis, ε is −1.7 + 3.0i across c and 3.3 + 14i along c. Depending on the polarisation, it reflects 40% across c and 45% along c, a contrast of 4 points by the unrounded values.", "Between 0.5 and 5 eV, a small sphere of it in water absorbs with its most prominent peak at 1.86 eV, where its cross-section for each volume is 42 μm² per μm³ and ε is −2.8 + 3.3i for the polarisation that absorbs most. The sphere's plasmon needs ε₁ near −3.5 and a small ε₂.", "From 0.3 eV, the lowest energy that is looked at, to 0.87 eV the crystal is hyperbolic: ε₁ is negative for one polarisation and positive for another, and in both larger in size than ε₂. The loss matters least at 0.64 eV, where ε is −45 + 24i across c and 26 + 8.4i along c. Its upper end is set by the negative ε₁, and just beyond it ε is −20 + 20i across c. The next widest such range is from 0.96 to 1.18 eV."]}, "run_times": {"this_property": ["r²SCAN+rVV10 single point with independent-particle optics (10 atoms, 256 k-points, 128-point k-mesh for the optics, 164 bands, k·p interpolation between the k-points): 53 s on 4 vCPUs (AMD EPYC)."]}}